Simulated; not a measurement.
{"series": "Guests making the same hops into vacancies of amorphous TaB₂, in which only the guest changes", "guest": "B", "host": "amorphous TaB₂", "what": "One B atom on a site of Ta, hopping into a vacancy of that site's element beside it. A real glass needn't diffuse by vacancies, which can close up, above all when it's warm.", "method": "Plane-wave PAW DFT in our DFT code, in neutral cells at the host's own lattice, with a Gaussian smearing of 0.1 eV and no vibrational terms. r²SCAN relaxed the atoms to about 0.025 eV/Å, and ran climbing-image elastic bands to 0.06, at the one k-point (¼, ¼, ¼) and without the program's default test that a top has only one unstable direction. Its energies are single points with a search for lower electronic states, on a shifted 2×2×2 mesh, with a smooth cutoff centred on 510 eV, and are extrapolated to no smearing. PBEsol and RPBE have the same structures, scaled to the host's volume in that functional, with no relaxation or search of their own, so a very low barrier can come out negative. They start from r²SCAN's state, or for a foreign guest from V to Ni afresh, with a moment on it.", "search": "The learned potential PET-MAD-S 1.6 tried 24 random vacancies, each with up to three of its nearest like atoms. 24 stayed open at both ends of a hop with a barrier, and each took its easiest such hop. r²SCAN ran 12 of them for the host's own atom, and these are among those that it confirmed. So they aren't a fair sample of all its sites, and probably favour that atom over a guest. A guest starts from that atom's band. The potential also relaxed three bowed paths for it, and r²SCAN ran the lowest that went another way, if that was about as low. Other neighbours' hops, and the vacancy's way back round the guest, weren't tried.", "definitions": "The substitution energy is that of exchanging a host atom for the guest, with both elements as reservoirs. It and the binding count from any lower state to which the host relaxed once its atom was put back (host_settled_by_eV). A vacancy's formation energy is against its own element too. The binding is positive where the guest makes the vacancy cheaper to form. The barrier is the path's top over its start. The activation over the host's own atom is the guest's barrier, less that atom's on the same hop and less the binding. An element's reference is its crystal, relaxed in each functional: α-rhombohedral B; body-centred cubic Ta. A rate is (kT/h) exp(−barrier/kT), with that prefactor assumed, for a guest that is already at the start. It ignores the hop back, and so is no rate of diffusion. Neighbours lie within 0.45 Å of the sum of the two covalent radii. Charges and volumes are Bader's, and are null where the program warned of unstable basins at or beside the guest, and for Be, whose charges proved erratic. Moments are Hirshfeld's, and in a host that is otherwise no magnet a small one on the cell alone may be an artefact. atoms_near lists those within 3.6 Å of the guest, by their x, y and z from it in Å. band is at the one k-point, and gives each image's distance of the guest from its start in Å, and its energy in eV. Of the other bands, an unfinished one was usually stopped as too high, so its top is no saddle, and one to no well ends under 0.05 eV below its top. band's_warnings are the program's own codes. estimated_change_at_a_relaxed_volume_eV comes from the pressures and the bulk modulus, and isn't included in any value.", "lab_check": "This sort of host hasn't been checked. In metallic glasses, changes between guests in the main method's mean activation over the host's own atom missed those in measured activation energies of diffusion by 105% of their size.", "known_errors": "Sites differ, and one guest's barriers in one host scatter by a median 60% of their mean. A missed path leaves a barrier too high. Twice as many bowed paths from another seed moved 48 barriers by a mean of 0.000 eV (0.0% of their mean size). Going from the one k-point to the mesh moved 1309 barriers of voids and vacancies by a mean of 0.05 eV (5% of their mean size), and a 3×3×3 mesh then moved 16 voids' barriers by a mean of 0.02 eV (1% of their mean size). VASP's r²SCAN, on the same structures, differed from 23 barriers by a mean of 0.005 eV (0.5% of their mean size). The test of a top's order left 13 voids' barriers unchanged, 12 of them in metallic glasses. Three more, in trial cells of nitrides, gave no comparison, as the repeat found a lower start. No larger cell was tried.", "the_host": {"cells": "3 periodic cells with no surface, chosen from four or five for a low energy and no strong Bragg peak, though so small a cell can be partly ordered or demixed. Learned potentials quenched them from the melt (NEP89, under 1 GPa, at about 40 K/ps). The learned PET-MAD-S 1.6 annealed each briefly and kept whichever of 520 or more local disturbances, swaps of unlike atoms among them, lowered it, and r²SCAN relaxed it to about zero stress. Such a glass can still settle further, and a deposited film can be more porous, less pure or crystalline.", "atoms_in_a_cell": {"B": 80, "Ta": 40}, "in_r²SCAN_without_spin": {"density_g_cm3": 11.28, "one_cell's_rough_bulk_modulus_GPa": 250, "states_at_the_Fermi_level_per_eV_and_atom": 0.24, "mean_Bader_charges_e": {"B": -0.72, "Ta": 1.44}}}, "over_the_hops": {"on_Ta_sites": {"substitution_energy_eV": {"count": 4, "mean": {"r²SCAN": 3.09, "PBEsol": 3.2, "RPBE": 2.93}, "r²SCAN's_range": [2.29, 4.01], "r²SCAN's_standard_error": 0.42, "methods'_agreement_beyond_0.05_eV": {"on_each_member's_sign": {"agree": 4, "disagree": 0}, "on_each_pair's_order": {"agree": 5, "disagree": 0, "too_close_to_tell": 1}}}, "binding_to_the_vacancy_eV": {"count": 3, "mean": {"r²SCAN": -0.03, "PBEsol": -0.01, "RPBE": -0.03}, "r²SCAN's_range": [-0.57, 0.6], "r²SCAN's_standard_error": 0.34, "methods'_agreement_beyond_0.05_eV": {"on_each_member's_sign": {"agree": 3, "disagree": 0}, "on_each_pair's_order": {"agree": 3, "disagree": 0}}}, "barrier_eV": {"count": 3, "mean": {"r²SCAN": 0.95, "PBEsol": 0.92, "RPBE": 0.85}, "r²SCAN's_range": [0.4, 1.62], "r²SCAN's_standard_error": 0.36, "methods'_agreement_beyond_0.05_eV": {"on_each_member's_sign": {"agree": 3, "disagree": 0}, "on_each_pair's_order": {"agree": 3, "disagree": 0}}}, "activation_over_the_host's_own_atom_eV": {"count": 2, "mean": {"r²SCAN": -1.93, "PBEsol": -2.16, "RPBE": -1.94}, "r²SCAN's_range": [-2.18, -1.68], "r²SCAN's_standard_error": 0.25, "methods'_agreement_beyond_0.05_eV": {"on_each_member's_sign": {"agree": 2, "disagree": 0}, "on_each_pair's_order": {"agree": 1, "disagree": 0}}}}}, "hops": [{"hop": 1, "cell": 1, "between_sites_of": "Ta", "left_the_site": "With no vacancy beside it, the guest slid 1.6 Å off the site.", "no_binding": "The guest's places with and without the vacancy are 3.0 Å apart, so the difference between two sites would count as binding.", "doubts": ["At the start, the guest lies over 1 Å from its place in the hop of the host's own atom.", "Some of these results are doubtful; see the notes after them."], "barrier_eV": {"r²SCAN": 1.62, "PBEsol": 1.73, "RPBE": 1.48}, "end_over_start_eV": {"r²SCAN": 1.0, "PBEsol": 1.02, "RPBE": 0.9}, "substitution_energy_eV": {"r²SCAN": 3.62, "PBEsol": 3.85, "RPBE": 3.43}, "barrier_of_the_host's_own_atom_eV": {"r²SCAN": 1.9, "PBEsol": 2.16, "RPBE": 1.85}, "vacancy's_formation_energy_with_no_guest_eV": {"r²SCAN": 2.58, "PBEsol": 2.84, "RPBE": 2.42}, "log10_of_the_hop's_rate_per_s": {"100 °C": {"r²SCAN": -9.0, "PBEsol": -10.4, "RPBE": -7.1, "spread": 3.3}, "400 °C": {"r²SCAN": 1.0, "PBEsol": 0.2, "RPBE": 2.1, "spread": 1.9}}, "host_settled_by_eV": {"r²SCAN": 0.02}, "in_r²SCAN": {"with_no_vacancy": {"distance_from_the_site_Å": 1.6, "neighbours": {"B": {"count": 3, "shortest_Å": 1.69, "mean_Å": 1.74}, "Ta": {"count": 3, "shortest_Å": 2.29, "mean_Å": 2.47}}, "charge_e": -0.49, "volume_Å³": 9.9, "moment_μB": 0.0}, "at_the_start": {"neighbours": {"B": {"count": 4, "shortest_Å": 1.68, "mean_Å": 1.78}, "Ta": {"count": 3, "shortest_Å": 2.48, "mean_Å": 2.79}}, "charge_e": -0.35, "volume_Å³": 10.5, "moment_μB": 0.0, "atoms_near": "B -0.17 1.66 0.26; B 0.02 -1.68 0.18; B -1.26 -1.02 -0.82; B 0.95 -0.97 1.40; Ta -1.29 0.99 -1.86; B -1.73 -1.81 0.59; B -1.99 1.85 0.21; Ta 0.46 -1.61 -2.40; Ta 1.70 1.15 2.13; B 2.65 -0.82 1.18; B 1.18 2.83 0.57; B 0.33 -0.93 3.06; Ta 0.91 2.73 -1.71; B -2.40 -1.43 2.11; B 2.71 2.24 -0.11; B 3.35 -1.12 -0.32; Ta -3.56 -0.47 0.16"}, "at_the_top": {"neighbours": {"B": {"count": 3, "shortest_Å": 1.66, "mean_Å": 1.79}, "Ta": {"count": 1, "shortest_Å": 2.23, "mean_Å": 2.23}}, "charge_e": -0.04, "volume_Å³": 10.9, "moment_μB": 0.0, "atoms_near": "B 0.99 -1.29 0.33; B -0.09 -1.48 -0.95; B 0.06 -0.73 1.80; Ta 1.67 0.88 1.19; B -1.25 -0.62 -1.84; B -1.85 -1.68 -0.62; B 2.59 -0.94 -0.09; B -1.60 -0.89 2.15; B -0.58 2.54 -1.14; B -2.20 1.83 -1.05; B -2.60 -1.37 0.85; B 1.09 2.91 -0.74; Ta -0.73 -2.99 1.03; B 1.23 -0.48 3.09; B -0.17 2.52 2.21"}, "moving_most_across_the_top": "the guest", "at_the_end": {"neighbours": {"B": {"count": 6, "shortest_Å": 1.68, "mean_Å": 1.8}, "Ta": {"count": 1, "shortest_Å": 2.38, "mean_Å": 2.38}}, "charge_e": 0.06, "volume_Å³": 8.3, "moment_μB": 0.0}, "jump_Å": 2.05, "neighbours_left_behind": 5, "other_atoms_that_moved_over_1_Å": [], "band": [[0.0, 0.0], [0.0, 0.16], [0.4, 0.84], [0.8, 1.34], [1.3, 1.65], [1.6, 1.58], [1.8, 1.37], [2.0, 1.12]], "other_bands'_tops_eV": ["1.70"], "moved_with_spin": false, "rise_in_the_cell's_pressure_from_start_to_top_GPa": 1.5, "estimated_change_at_a_relaxed_volume_eV": {"barrier": 0.07}}, "notes_on_the_results": {"doubts": ["At the end, the guest lies over 1 Å from its place in the hop of the host's own atom."]}}, {"hop": 2, "cell": 1, "between_sites_of": "Ta", "left_the_site": "With no vacancy beside it, the guest slid 1.0 Å off the site.", "doubts": ["At the start, the guest lies over 1 Å from its place in the hop of the host's own atom.", "Some of these results are doubtful; see the notes after them."], "barrier_eV": {"r²SCAN": 0.81, "PBEsol": 0.73, "RPBE": 0.72}, "end_over_start_eV": {"r²SCAN": -0.69, "PBEsol": -0.58, "RPBE": -0.66}, "substitution_energy_eV": {"r²SCAN": 4.01, "PBEsol": 4.17, "RPBE": 3.82}, "binding_to_the_vacancy_eV": {"r²SCAN": 0.6, "PBEsol": 0.68}, "activation_over_the_host's_own_atom_eV": {"r²SCAN": -2.18, "PBEsol": -2.44, "RPBE": -2.16}, "barrier_of_the_host's_own_atom_eV": {"r²SCAN": 2.4, "PBEsol": 2.49, "RPBE": 2.32}, "vacancy's_formation_energy_with_no_guest_eV": {"r²SCAN": 2.21, "PBEsol": 2.64, "RPBE": 2.1}, "log10_of_the_hop's_rate_per_s": {"100 °C": {"r²SCAN": 1.9, "PBEsol": 3.1, "RPBE": 3.2, "spread": 1.3}, "400 °C": {"r²SCAN": 7.1, "PBEsol": 7.7, "RPBE": 7.8, "spread": 0.7}}, "in_r²SCAN": {"with_no_vacancy": {"distance_from_the_site_Å": 1.0, "neighbours": {"B": {"count": 3, "shortest_Å": 1.71, "mean_Å": 1.77}, "Ta": {"count": 2, "shortest_Å": 2.23, "mean_Å": 2.25}}, "charge_e": -0.31, "volume_Å³": 9.1, "moment_μB": 0.0}, "at_the_start": {"neighbours": {"B": {"count": 4, "shortest_Å": 1.71, "mean_Å": 1.8}, "Ta": {"count": 1, "shortest_Å": 2.38, "mean_Å": 2.38}}, "charge_e": 0.07, "volume_Å³": 9.6, "moment_μB": 0.0, "atoms_near": "B 0.68 1.21 -1.01; B -1.61 -0.69 0.02; B 1.56 0.80 0.29; B 1.26 -0.16 1.53; Ta -1.20 0.59 -1.97; B 1.40 0.26 -2.30; B -2.64 0.71 0.05; B 1.26 2.52 -0.13; B -1.68 -1.88 1.31; B 0.81 -1.48 2.33; B 2.95 -0.03 0.88; B -0.92 -1.41 2.73; B 1.94 -2.46 -1.16; B -2.35 2.22 -0.87; B 0.35 -3.15 -1.08; B -0.30 -2.74 1.90; B 2.60 -0.98 -1.88; B -3.20 -0.70 -1.24"}, "at_the_top": {"neighbours": {"B": {"count": 3, "shortest_Å": 1.65, "mean_Å": 1.72}, "Ta": {"count": 1, "shortest_Å": 2.23, "mean_Å": 2.23}}, "charge_e": -0.27, "volume_Å³": 10.2, "moment_μB": 0.0, "atoms_near": "B -0.95 -1.33 -0.17; B 1.37 0.60 -0.83; B -1.80 0.19 -0.10; Ta -0.27 0.05 -2.21; B -1.40 1.71 -0.99; B 2.57 0.31 0.27; B -0.76 -2.38 1.20; B 2.19 1.94 -0.12; B -2.34 -1.21 -1.33; B 2.43 -0.62 1.62; B -0.50 1.42 2.66; B 2.24 -0.24 -2.19; Ta -1.83 -0.56 2.52; B 0.01 -1.91 2.64; Ta -2.41 2.06 1.20; Ta 0.35 3.33 -0.73; B 1.75 -1.96 2.23; B 1.59 2.92 1.19"}, "moving_most_across_the_top": "the guest", "at_the_end": {"neighbours": {"B": {"count": 3, "shortest_Å": 1.7, "mean_Å": 1.73}, "Ta": {"count": 4, "shortest_Å": 2.26, "mean_Å": 2.58}}, "charge_e": -0.48, "volume_Å³": 9.8, "moment_μB": 0.0}, "jump_Å": 2.26, "neighbours_left_behind": 3, "other_atoms_that_moved_over_1_Å": ["B 1.1"], "band": [[0.0, 0.0], [0.2, 0.05], [0.6, 0.59], [1.1, 0.9], [1.6, 0.44], [1.8, 0.16], [2.1, -0.44], [2.3, -0.66]], "other_bands'_tops_eV": ["0.90"], "moved_with_spin": false, "rise_in_the_cell's_pressure_from_start_to_top_GPa": 0.18, "estimated_change_at_a_relaxed_volume_eV": {"barrier": 0.01}}, "notes_on_the_results": {"doubts": ["At the end, the guest lies over 1 Å from its place in the hop of the host's own atom."]}}, {"hop": 3, "cell": 2, "between_sites_of": "Ta", "left_the_site": "With no vacancy beside it, the guest slid 1.0 Å off the site.", "doubts": ["At the start, the guest lies over 1 Å from its place in the hop of the host's own atom.", "Some of these results are doubtful; see the notes after them."], "barrier_eV": {"r²SCAN": 0.4, "RPBE": 0.34}, "end_over_start_eV": {"r²SCAN": 0.35, "PBEsol": 0.54, "RPBE": 0.37}, "substitution_energy_eV": {"r²SCAN": 2.29, "PBEsol": 2.4, "RPBE": 2.18}, "binding_to_the_vacancy_eV": {"r²SCAN": -0.11, "PBEsol": -0.06, "RPBE": -0.07}, "activation_over_the_host's_own_atom_eV": {"r²SCAN": -1.68, "PBEsol": -1.88, "RPBE": -1.73}, "barrier_of_the_host's_own_atom_eV": {"r²SCAN": 2.2, "PBEsol": 2.27, "RPBE": 2.14}, "vacancy's_formation_energy_with_no_guest_eV": {"r²SCAN": 2.17, "PBEsol": 2.62, "RPBE": 2.06}, "log10_of_the_hop's_rate_per_s": {"100 °C": {"r²SCAN": 7.4, "PBEsol": 8.6, "RPBE": 8.3, "spread": 1.2}, "400 °C": {"r²SCAN": 10.1, "PBEsol": 10.7, "RPBE": 10.6, "spread": 0.6}}, "in_r²SCAN": {"with_no_vacancy": {"distance_from_the_site_Å": 1.0, "neighbours": {"B": {"count": 4, "shortest_Å": 1.74, "mean_Å": 1.8}, "Ta": {"count": 3, "shortest_Å": 2.3, "mean_Å": 2.65}}, "charge_e": -0.2, "volume_Å³": 8.7, "moment_μB": 0.0}, "at_the_start": {"neighbours": {"B": {"count": 4, "shortest_Å": 1.71, "mean_Å": 1.78}, "Ta": {"count": 2, "shortest_Å": 2.28, "mean_Å": 2.44}}, "charge_e": -0.28, "volume_Å³": 9.1, "moment_μB": 0.0, "atoms_near": "B -0.24 -0.33 1.66; B -0.69 0.09 -1.63; B 0.41 1.34 1.09; B 0.59 -1.60 0.76; Ta -1.51 -1.70 -0.10; Ta -2.20 0.90 1.09; B -0.76 2.54 0.60; B 2.17 1.69 0.80; B -0.68 -1.52 -2.46; B -2.10 1.09 -1.88; Ta 2.31 -0.29 2.00; B -1.30 -0.26 3.01; B 3.28 0.63 0.09; Ta 1.24 -0.34 -3.12; B 2.89 0.51 -1.68; B 1.79 -2.59 1.46; B 1.56 1.89 2.46; B 1.90 1.82 -2.29"}, "at_the_top": {"neighbours": {"B": {"count": 3, "shortest_Å": 1.7, "mean_Å": 1.83}, "Ta": {"count": 2, "shortest_Å": 2.33, "mean_Å": 2.44}}, "charge_e": -0.22, "volume_Å³": 10.0, "moment_μB": 0.0, "atoms_near": "B 0.29 -1.26 1.10; B -1.14 0.46 -1.23; B -0.56 0.07 1.96; Ta -1.88 -1.32 0.38; B 0.10 1.73 1.64; Ta 0.86 0.10 -2.40; B -1.08 -1.19 -2.01; B 0.29 -2.30 -1.84; B 2.57 0.95 -1.15; Ta 1.86 0.12 2.40; B 1.81 2.10 1.29; B -2.48 1.53 -1.35; Ta -2.51 1.36 1.51; B 1.55 2.25 -1.78; B 3.02 1.10 0.65; B -1.02 2.93 1.08; B 1.44 -2.23 1.94; B -1.31 0.10 -3.12"}, "moving_most_across_the_top": "the guest", "at_the_end": {"neighbours": {"B": {"count": 4, "shortest_Å": 1.66, "mean_Å": 1.8}, "Ta": {"count": 3, "shortest_Å": 2.25, "mean_Å": 2.41}}, "charge_e": -0.38, "volume_Å³": 9.1, "moment_μB": 0.0}, "jump_Å": 2.68, "neighbours_left_behind": 4, "other_atoms_that_moved_over_1_Å": [], "band": [[0.0, 0.0], [0.2, 0.15], [0.7], [1.5, -0.1], [1.7, -0.2], [1.7, -0.23], [2.3, 0.25], [2.7, 0.22]], "band's_warnings": ["neb_end_point"], "other_bands'_tops_eV": ["0.55"], "moved_with_spin": false, "rise_in_the_cell's_pressure_from_start_to_top_GPa": -0.06, "estimated_change_at_a_relaxed_volume_eV": {"barrier": 0.0}}, "notes_on_the_results": {"doubts": ["At the end, the guest lies over 1 Å from its place in the hop of the host's own atom."]}}, {"hop": 4, "cell": 3, "between_sites_of": "Ta", "no_barrier": "From both sites the guest relaxed to within 1 Å of one place, so it makes no hop between them.", "doubts": ["At the start, the guest lies over 1 Å from its place in the hop of the host's own atom."], "substitution_energy_eV": {"r²SCAN": 2.46, "PBEsol": 2.37, "RPBE": 2.29}, "binding_to_the_vacancy_eV": {"r²SCAN": -0.57, "PBEsol": -0.66, "RPBE": -0.57}, "barrier_of_the_host's_own_atom_eV": {"r²SCAN": 1.09, "PBEsol": 0.97, "RPBE": 1.02}, "vacancy's_formation_energy_with_no_guest_eV": {"r²SCAN": 2.67, "PBEsol": 2.96, "RPBE": 2.54}, "in_r²SCAN": {"with_no_vacancy": {"distance_from_the_site_Å": 0.8, "neighbours": {"B": {"count": 6, "shortest_Å": 1.79, "mean_Å": 1.89}, "Ta": {"count": 2, "shortest_Å": 2.26, "mean_Å": 2.37}}, "charge_e": -0.26, "volume_Å³": 7.3, "moment_μB": 0.0}, "at_the_start": {"neighbours": {"B": {"count": 5, "shortest_Å": 1.76, "mean_Å": 1.85}, "Ta": {"count": 1, "shortest_Å": 2.44, "mean_Å": 2.44}}, "charge_e": -0.05, "volume_Å³": 8.4, "moment_μB": 0.0, "atoms_near": "B 1.44 -0.77 -0.65; B 0.30 0.34 1.71; B -0.59 1.00 -1.36; B -1.11 -0.55 1.40; B -1.66 -0.32 -1.18; Ta -1.89 1.46 0.52; B -0.71 -2.03 -1.45; B 1.88 1.23 1.77; B 0.96 -1.88 -2.02; B -1.69 -2.13 1.28; B 0.38 1.53 -2.60; B 3.09 0.04 -0.50; B -1.45 -2.91 -0.20; Ta 2.64 -1.02 1.64; Ta -0.62 -0.51 -3.25; B -3.33 -0.10 -0.68; B 1.16 0.34 3.20; B 1.84 2.77 1.04; Ta -0.15 -1.88 3.03"}}}], "run_times": ["r²SCAN relaxations and elastic bands in our DFT code, for a hop into a vacancy, 4 runs (119 atoms): 23 to 34 s each on one H200.", "searches for lower electronic states, and single points in r²SCAN, PBEsol and RPBE, in our DFT code, 7 runs (119 to 120 atoms): 27 to 85 s each on one H200.", "a search for paths on the learned potential PET-MAD-S 1.6, 4 runs (119 atoms): 463 to 763 s each on 4 vCPUs (Intel Xeon).", "r²SCAN relaxations and elastic bands in our DFT code, for a hop into a vacancy, 4 runs (119 atoms): 16 to 143 s each on one H100.", "searches for lower electronic states, and single points in r²SCAN, PBEsol and RPBE, in our DFT code, 9 runs (119 to 120 atoms): 26 to 67 s each on one H100.", "r²SCAN relaxations in our DFT code, of a guest on the host's site, 4 runs (120 atoms): 132 to 294 s each on 8 vCPUs (AMD EPYC, AMD EPYC 9755).", "r²SCAN relaxation of an element's crystal in our DFT code, 2 runs (1 to 12 atoms): 8 to 11 s each on 8 vCPUs (AMD EPYC).", "PBEsol relaxation of an element's crystal in our DFT code, 2 runs (1 to 12 atoms): 7 to 8 s each on 8 vCPUs (AMD EPYC).", "RPBE relaxation of an element's crystal in our DFT code, 2 runs (1 to 12 atoms): 7 to 9 s each on 8 vCPUs (AMD EPYC)."]}